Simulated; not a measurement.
{"step": "Rh(CO)* → Rh* + CO*", "covered_by": "Cl*, 4 in the cell, or 2.5 a nm²", "face": "MnP-type RhSi(011)", "about": "Part of a network of reactions for the thermal atomic layer deposition of RhSi on itself. The slab was cut from the crystal at rev-vdW-DF2's lattice (a = 5.570, b = 3.107, c = 6.393 Å), and is 7.0 Å thick, with its lowest 50% of atoms held and Si outermost. In rev-vdW-DF2 it had the lowest surface energy of 38 endings of 9 low-index faces that aren't polar, each in its smallest cell, at chemical potentials midway between those of the film's equilibria with its two neighbouring solids. In rev-vdW-DF2's tests of this slab with Cl, CO and an adatom, a finer k-mesh than the energies' moved an energy of adsorption by up to 0.02 eV (1.2%), and more held layers by 0.05 eV (3.8%), where the percentages are of those energies' mean size. The film is taken to be this form of the crystal, though it may grow in another, or be amorphous.", "method": "Plane-wave PAW DFT in our DFT code. rev-vdW-DF2 made the structures and vibrations, from starts that learned potentials proposed, and r²SCAN+rVV10, optB88-vdW and RPBE are single points on those structures. optB88-vdW is close kin to rev-vdW-DF2, so their agreement shows little. RPBE has no dispersion, so it binds large fragments too weakly, to the slab and to each other. A star marks what is adsorbed. Energies are electronic, with no zero-point energy unless they say so. PET-MAD ran with D3 dispersion. The slab is Rh48Si48, with its lowest 48 atoms held, in a cell of 1.58 nm² by 22.5 Å, with a dipole correction. Its k-mesh is 2×2 shifted for structures and 2×2 shifted for energies, which are extrapolated from a Gaussian smearing of 0.2 eV. Each energy had a search for lower electronic states. rev-vdW-DF2's also tested for a magnet, and the other methods have spin only where it found one. In a bond or a structure the slab's atoms are marked (s) and the layer's (l), and z is from the slab's highest atom under the layer alone. Atoms count as bonded within 1.22 times the sum of their covalent radii plus 0.1 Å, and hollows of different stacking aren't told apart. Wavenumbers are with the slab held still, so by the reduced mass the stretch of a bond to one of its atoms is too low, by up to about half where that atom is much the lighter. The layer is held still too, so the stretch of a heavy atom's bond to one of its light atoms can be several times too low. The layer's copies are spectators, and whatever the equation names is added to them. Every structure has that same count, which stay whole on the slab but are arranged anew, and its energy is taken against the layer alone, as its own search arranged it, which needn't be the lowest way. What is added can squeeze the spectators into the rest of a small cell, which can cost more than on a wide face at this coverage. Only a metal atom that is added, bare or in a complex, may bond to spectators, and not if one of its ligands is their like. Any other bond to one counts as another species, and so as another step. Whether such a layer would form, or last at a process's temperature, isn't tested here. Each reactant and product is at its lowest found, in a cell of its own with the whole layer.", "the_layer_alone_in_rev-vdW-DF2": {"copies_by_their_bonds": {"Cl to 1 Si": 4}}, "search": "The learned potential PET-MAD began 18 scans and 40 guesses with the bonds half made, tried tops in 80 further arrangements of the spectators, and refined the lowest. A further search put DFT's top on the clean face among the spectators. DFT tried only the lowest few paths, and a lower one may exist. Moves between sites, of the spectators too, are taken to be faster than the step.", "known_errors": ["Against 15 barriers of small molecules on Ru, Rh, Ir and NiAl, derived from measurements (three are those of functionals that match molecular beams, one of them RPBE), the mean absolute error was 0.41 eV (46% of the mean size) in rev-vdW-DF2, 0.50 (55%) in r²SCAN+rVV10, 0.35 (39%) in optB88-vdW and 0.16 (18%) in RPBE. On average rev-vdW-DF2 put the 7 from the gas 0.56 eV (77%) too low, the 5 splittings on the surface 0.29 eV (31%) too low and the 3 recombinations 0.28 eV (22%) too high. In rev-vdW-DF2, 29 differences between them of over 0.2 eV (0.87 on average) were 58% off, and 86% had the right sign. So rev-vdW-DF2 missed our pass mark (0.2 eV and 25%, with differences under 50% off and 85% right in sign). RPBE met it. Trends between faces are barely tested. No measured case had a halogen, a precursor or a large ligand, or was on Mo or a silicide.", "In all 26 whole reactions that were checked against tabulated enthalpies (of metal halides, carbonyls and RuO₄), all four methods put the way from the gaseous precursor to the film too far uphill, by a mean 1.6 to 1.9 eV a molecule (47% to 57% of the mean size). Their spread doesn't show this error, and how it's shared among the steps is unknown.", "That check is of clean faces. Among spectators only two values were checked, water's binding among O on Ru and CO's barrier to burning among O on Rh (with 0.44 of a layer, against the measured 0.5), and the mean absolute error was 0.18 eV (20% of the mean size) in rev-vdW-DF2, 0.33 (37%) in r²SCAN+rVV10, 0.18 (21%) in optB88-vdW and 0.27 (30%) in RPBE. These are too few for a pass.", "A lower arrangement may exist. A fragment that is no step's reactant has seldom had such a start.", "Of 161 random states and tops on covered faces, a search twice as long from another seed found one lower by over 0.1 eV for 29 (18%), by 1.12 eV at most, and only a higher one for 25. It found one for 1 of the 2 that had none.", "In 14 random cases with no spin in the narrower cells, VASP's r²SCAN+rVV10 gave the saddles' heights over their two ends within 0.008 eV of this program's on average (1.0% of their mean size), and 0.04 eV at worst."], "outcome": "The top is a saddle that was converged on DFT's forces, with a negative curvature along its mode. DFT relaxations from its two sides gave the structures before and after it. Those could stop at 0.05 eV/Å, so either may be a shelf and no true minimum.", "top_above_the_reactants_eV": {"covered": {"r²SCAN+rVV10": 1.55, "optB88-vdW": 1.32, "RPBE": 1.31}, "clean": {"rev-vdW-DF2": 1.24, "r²SCAN+rVV10": 1.32, "optB88-vdW": 1.16, "RPBE": 1.08}}, "top_above_the_products_eV": {"covered": {"r²SCAN+rVV10": 0.72, "optB88-vdW": 0.58, "RPBE": 0.48}, "clean": {"rev-vdW-DF2": 0.4, "r²SCAN+rVV10": 0.34, "optB88-vdW": 0.33, "RPBE": 0.14}}, "reaction_energy_eV": {"covered": {"rev-vdW-DF2": 0.73, "r²SCAN+rVV10": 0.83, "optB88-vdW": 0.75, "RPBE": 0.84, "range": "0.11 eV, 14% of their mean size (0.10 eV without RPBE)", "signs": "agree"}, "clean": {"rev-vdW-DF2": 0.85, "r²SCAN+rVV10": 0.98, "optB88-vdW": 0.84, "RPBE": 0.93}}, "rise_of_the_top_from_the_clean_face_eV": {"r²SCAN+rVV10": 0.14, "optB88-vdW": 0.09, "RPBE": 0.25, "signs": "agree"}, "rates": {"about": "By transition-state theory, at kT/h over the highest in free energy of the top and the two sides, with no tunnelling, diffusion or count of equivalent paths. Where two fragments meet, a constant is per site, and is to be multiplied by both coverages. The adsorbate's atoms vibrate harmonically on a rigid slab, with imaginary modes and those under 50 cm⁻¹ raised to that, which understates the entropy of what is loosely bound. They leave out the layer's own vibrations and the entropy of its arrangements.", "°C": [200, 300, 400], "forward": {"rev-vdW-DF2_zero_point_change_to_the_top_eV": -0.02, "rev-vdW-DF2_prefactor_over_the_top_at_300_°C_per_s": "3.4e+12", "log10_rate_constant_per_s": {"rev-vdW-DF2": [-2.4, 0.3, 2.1], "r²SCAN+rVV10": [-3.7, -0.9, 1.1], "optB88-vdW": [-1.4, 1.1, 2.8], "RPBE": [-1.2, 1.2, 2.9], "range": [2.5, 2.1, 1.8], "range_without_RPBE": [2.3, 2.0, 1.7]}}, "backward": {"rev-vdW-DF2_zero_point_change_to_the_top_eV": -0.01, "rev-vdW-DF2_prefactor_over_the_top_at_300_°C_per_s": "6.8e+12", "log10_rate_constant_per_s": {"rev-vdW-DF2": [5.6, 6.9, 7.8], "r²SCAN+rVV10": [5.3, 6.6, 7.6], "optB88-vdW": [6.8, 7.9, 8.6], "RPBE": [7.9, 8.8, 9.4], "range": [2.6, 2.2, 1.8], "range_without_RPBE": [1.5, 1.3, 1.0]}}}, "in_rev-vdW-DF2": {"apart": {"Rh(CO)*": "Rh to 4 Rh and 2 Si", "Rh*": "Rh to 4 Rh and 2 Si", "CO*": "C to 2 Rh"}, "along_the_path": {"before": {"eV_against_the_top_on_the_structures_mesh": -0.22, "parting_Rh1–C2_Å": 1.98, "bonded": "Rh to 2 Rh and 2 Si; C to 1 Rh"}, "top": {"eV_against_the_top_on_the_structures_mesh": 0.0, "parting_Rh1–C2_Å": 2.66, "bonded": "Rh to 2 Rh and 2 Si; C to 1 Rh"}, "after": {"eV_against_the_top_on_the_structures_mesh": -0.07, "parting_Rh1–C2_Å": 3.41, "bonded": "Rh to 2 Rh and 2 Si; C to 1 Rh"}}, "at_the_top": {"bonds_to_the_slab_Å": {"Rh1–Si(s)": [2.25, 2.45], "Rh1–Rh(s)": [2.53, 2.99], "C2–Rh(s)": [1.95]}, "own_bonds_Å": {"C2–O3": 1.16}, "bader_charge_e": -0.56, "bader_charges_e": {"Rh1": -0.36, "C2": 0.9, "O3": -1.1}, "work_function_eV": {"the_layer_alone": 5.63, "with_it": 5.48}, "wavenumbers_cm-1": "33i 73 77 128 191 275 352 386 1934", "to_the_nearest_spectators_Å": ["C2–Cl(l) 3.37", "Rh1–Cl(l) 5.92", "Rh1–Cl(l) 6.00"], "structure_Å": "Rh1 0.00 0.00 1.22; C2 0.09 2.66 1.30; O3 -0.32 2.95 2.35; Rh(s) -0.66 0.16 -1.22; Rh(s) 1.40 -1.73 -0.78; Si(s) 1.86 0.47 0.04; Si(s) -0.85 -1.99 0.07; Rh(s) 0.88 2.67 -0.48; Cl(l) 3.03 4.07 2.16; Cl(l) -1.83 -5.57 2.07; Cl(l) -5.82 1.19 2.06"}}, "run_times": ["a search for a fragment's layers with the learned potential PET-MAD (116 atoms): 2,883 s on 16 vCPUs (AMD EPYC).", "anneals by molecular dynamics, and relaxations with a learned potential, and not DFT (100 atoms): 84 s on one shared H100.", "relaxations with a learned potential, and not DFT (100 atoms): 1 s on one shared H100.", "rev-vdW-DF2 relaxation of a slab in our DFT code, 5 runs (100 atoms): 61 to 107 s each on 16 vCPUs (AMD EPYC).", "rev-vdW-DF2 single point on a slab in our DFT code, with a search for lower electronic states, 3 runs (100 to 103 atoms): 106 to 303 s each on 16 vCPUs (AMD EPYC, Intel Xeon).", "a search for a fragment's poses with the learned potential PET-MAD (99 atoms): 448 s on 16 vCPUs (AMD EPYC).", "a search for a step's saddles with the learned potential PET-MAD, 3 runs (99 to 103 atoms): 841 to 2,895 s each on 16 vCPUs (AMD EPYC).", "a search for a fragment's poses among spectators with the learned potential PET-MAD (103 atoms): 438 s on 16 vCPUs (Intel Xeon).", "rev-vdW-DF2 search for a saddle and its ends in our DFT code, with the learned potential PET-MAD choosing the steps, 2 runs (103 atoms): 670 to 2,976 s each on 16 vCPUs (Intel Xeon).", "r²SCAN+rVV10 single point on a slab in our DFT code, with a search for lower electronic states, 2 runs (100 to 103 atoms): 151 to 161 s each on 16 vCPUs (AMD EPYC).", "optB88-vdW single point on a slab in our DFT code, with a search for lower electronic states, 2 runs (100 to 103 atoms): 46 s each on 16 vCPUs (AMD EPYC).", "RPBE single point on a slab in our DFT code, with a search for lower electronic states, 2 runs (100 to 103 atoms): 31 to 34 s each on 16 vCPUs (AMD EPYC).", "rev-vdW-DF2 force constants of an adsorbate by finite differences in our DFT code (103 atoms): 539 s on 16 vCPUs (Intel Xeon)."]}